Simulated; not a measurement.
{"formula": "As4Se2S3", "space_group": "C2/c", "property": "surface energy and band edges", "of": {"face": "(0 1 0)", "termination": "S, with Se2S2 at 0.38 Å beneath it as cut"}, "method": {"name": "r²SCAN+rVV10 on a slab, with HSE06 for the band edges that are marked so", "program": "dft", "known_error": "In our tests on ten faces, ionisation energies were on average 0.4 eV off in HSE06 and 0.8 in r²SCAN, and up to 1.1 and 1.7 too low (MgO), and seven faces' affinities 0.3 and 0.4 eV off on average, and up to 0.9 and 1.2; the surface energy is untested."}, "notes": ["Layers, chains or molecules can stay where the learned potential left them, with forces under the limit, so the outer atoms' moves are unsure.", "The cut breaks no bond between nearest neighbours.", "The slab is bare and stoichiometric. A learned potential (PET-OMat) chose its cut and starting positions, from which r²SCAN+rVV10 relaxed it, with its middle held. A reconstruction may have been missed."], "caution": "Some of these results are doubtful; see the notes after them.", "structure": {"cell": {"a": 9.996, "b": 11.161, "c": 8.758, "beta": 109.2}, "sites": [["As", "8f", 0.1029, 0.0693, 0.1504], ["As", "8f", 0.1064, 0.4435, 0.4834], ["Se", "8f", 0.1782, 0.3725, 0.9019], ["S", "4e", 0, 0.3389, 0.25], ["S", "8f", 0.0788, 0.1266, 0.5742]], "relaxed_in": "r²SCAN+rVV10", "starting_structure": "a calculated one from the Alexandria database", "slab": {"atoms": 54, "thickness_A": 16.7, "surface_cell": {"a": 8.76, "b": 10.0, "gamma": 70.8}}}, "values": {"surface_energy_J_per_m2": null, "ionisation_energy_eV": 5.15, "electron_affinity_eV": 4.26, "ionisation_energy_hse06_eV": 5.38, "electron_affinity_hse06_eV": 4.0, "gap_at_face_eV": 0.88, "tensile_surface_stress_averaged_over_directions_N_per_m": -0.1, "outer_atoms_move_out_from_slab_middle_A": {"S": -0.06}}, "ground_state": {"method": "r²SCAN+rVV10", "program": "dft", "energy_above_hull_meV_per_atom": 93, "magnetic_order": "none"}, "notes_on_the_results": {"notes": ["Relaxed in a learned potential, the crystal would itself distort in this face's cell. That may have lowered the surface energy by up to 0.03 J/m², so it isn't given as a value. The slab's free planes may have distorted too, so its other values are less sure.", "The remaining notes are on the crystal's structure and ground state.", "At its size, the gap in r²SCAN+rVV10 is typically 20 to 40% too narrow, by our tests, and can be under half the real one."]}, "run_times": {"this_property": ["The learned potential PET-OMat, first guess at the structure, which DFT may not use (18 atoms): 12 s on 4 vCPUs (AMD EPYC).", "The learned potential PET-OMat, screening and relaxations of candidate slabs, 3 runs (at most 128 atoms): from 3.0 min (1 face) to 9.3 min (14 faces) on 16 vCPUs (AMD EPYC), summing to 16 min.", "r²SCAN+rVV10 relaxation in a fixed cell, 6 runs (cell with vacuum): from 28 s (36 atoms, 9 k-points, 6 steps) to 6.4 min (72 atoms, 6 k-points, 18 steps) on 16 vCPUs (AMD EPYC), summing to 12 min.", "r²SCAN+rVV10 single point, 17 runs: from 12 s (18 atoms, 80 k-points) to 7.2 min (108 atoms, 32 k-points, cell with vacuum) on 16 vCPUs, summing to 24 min.", "r²SCAN+rVV10 single point with band energies, 3 runs: from 7 s (18 atoms, 45 k-points, bands at 1 k-point) to 60 s (54 atoms, 12 k-points, bands at 17 k-points, cell with vacuum) on 16 vCPUs (AMD EPYC), summing to 77 s.", "HSE06 single point with band energies (18 atoms, 45 k-points, bands at 7 k-points): 54 s on 32 vCPUs (AMD EPYC).", "HSE06 single point, 2 runs (36 atoms, cell with vacuum): 70 s (4 k-points) and 2.0 min (6 k-points) on 16 vCPUs (AMD EPYC).", "Together these used 16 vCPU-hours.", "These runs were for 4 cuts of its faces together."]}}